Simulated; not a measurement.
{"material": "amorphous Ge₃₁Te₅₀Se₁₉", "nominal_atomic_percent": {"Ge": 31.0, "Se": 19.0, "Te": 50.0}, "how_its_cells_were_made": "A learned potential (a NEP) cooled 6 melts of about 100 atoms (starting temperature 1200 K) at 0.7 K/ps, under 0.3 GPa, and another, PET-MAD, annealed them. VASP, in r²SCAN+rVV10 without spin, then relaxed each glass's atoms and volume at 0 K. The melts were cooled under a load, which was chosen to bring six trial glasses near their measured densities. So fast a quench leaves more disorder than a real glass has, and the composition may really crystallise or unmix.", "cell": "Number 5 of 6. One cell's values scatter about the glass's.", "atoms_in_the_cell": {"Ge": 31, "Se": 19, "Te": 50}, "structure": {"method": "A learned potential's quench, last relaxed in r²SCAN+rVV10 by our DFT code.", "cubic_cell_side_angstrom": 14.927, "positions_angstrom": {"Ge": [[12.85, 11.08, 11.68], [4.85, 2.99, 3.9], [14.43, 12.99, 5.84], [11.78, 13.83, 10.42], [12.33, 6.86, 7.59], [9.24, 1.37, 10.51], [14.2, 3.68, 8.23], [8.9, 8.52, 10.7], [11.79, 5.56, 1.03], [11.3, 8.13, 4.72], [1.83, 12.78, 2.76], [11.23, 6.8, 12.5], [12.08, 0.48, 6.88], [7.73, 4.29, 5.94], [3.94, 5.54, 11.98], [2.64, 2.46, 10.4], [6.29, 8.8, 3.03], [4.3, 0.96, 7.66], [2.05, 10.94, 7.04], [8.62, 1.54, 8.11], [13.22, 8.92, 0.19], [8.68, 10.69, 3.87], [9.11, 2.17, 13.42], [0.71, 6.53, 13.47], [4.69, 0.01, 1.33], [10.02, 0.39, 0.08], [9.13, 3.08, 2.42], [4.75, 5.44, 3.98], [3.92, 12.21, 4.06], [8.71, 12.06, 9.78], [10.74, 11.07, 13.2]], "Se": [[8.94, 0.66, 2.14], [7.33, 1.97, 11.82], [9.58, 14.05, 11.4], [0.18, 10.71, 5.57], [14.48, 8.58, 13.09], [7.65, 8.82, 4.98], [11.29, 8.47, 10.63], [10.47, 8.25, 7.0], [9.94, 1.21, 6.15], [0.11, 14.06, 3.8], [7.55, 10.31, 1.72], [10.88, 2.51, 11.81], [6.99, 2.35, 4.78], [1.81, 6.39, 11.32], [3.7, 12.56, 6.39], [12.03, 13.27, 5.87], [12.13, 0.91, 9.23], [13.38, 13.54, 12.06], [7.98, 3.81, 8.27]], "Te": [[5.95, 14.42, 14.0], [3.88, 3.63, 8.3], [14.25, 7.48, 9.24], [10.65, 8.71, 14.56], [8.68, 4.2, 14.87], [12.03, 3.13, 2.4], [1.24, 10.49, 1.6], [6.71, 14.76, 7.98], [0.06, 2.74, 10.55], [4.99, 11.9, 14.5], [8.67, 6.2, 11.79], [3.82, 9.59, 3.54], [5.92, 6.14, 6.18], [2.52, 6.58, 0.37], [1.26, 3.56, 0.71], [5.65, 7.28, 13.02], [0.89, 3.96, 3.41], [13.83, 7.19, 2.0], [10.09, 12.65, 0.31], [3.19, 14.89, 10.12], [0.76, 5.79, 7.63], [3.61, 8.86, 14.1], [13.68, 11.43, 0.67], [0.56, 14.15, 7.95], [14.13, 1.97, 6.16], [2.06, 14.65, 0.97], [3.24, 8.62, 7.26], [8.31, 10.67, 12.19], [11.44, 11.53, 9.28], [6.03, 13.63, 3.44], [8.12, 12.73, 5.29], [9.89, 6.49, 3.13], [2.28, 6.25, 4.13], [13.52, 6.88, 5.27], [7.51, 9.34, 8.57], [14.07, 4.49, 14.0], [3.14, 1.65, 5.3], [11.72, 4.47, 8.54], [4.87, 2.68, 1.35], [10.23, 4.74, 5.24], [5.99, 6.45, 1.91], [5.53, 10.83, 9.84], [2.1, 14.63, 12.77], [11.29, 10.43, 3.54], [3.48, 8.97, 9.99], [5.4, 5.37, 9.88], [12.51, 1.33, 0.35], [1.03, 11.75, 9.27], [2.87, 12.01, 12.63], [3.54, 3.08, 12.8]]}}, "density": {"method": "The volume that VASP's r²SCAN+rVV10 gave after the learned potential's quench.", "known_error": "It was about 4% under the measured density in 32 chalcogenide glasses and films.", "g_per_cm3": 5.06}, "thermal_conductivity": {"method": "Calculated by the harmonic theory of Allen and Feldman, in r²SCAN+rVV10 without spin, by our plane-wave PAW DFT code. That relaxed the cell's atoms again at its volume, to 0.003 eV/Å, and found its force constants by perturbation theory, at 300 eV and Γ. They were interpolated to 4×4×4 wavevectors, with the long-ranged forces of the Born charges. A mode's diffusivity sums its couplings to the others by the heat flux, and we gave that sum's delta function a Gaussian's standard deviation of 0.31 meV, which is four spacings of the lower half of the modes. The modes have Bose–Einstein statistics, and the structure is frozen at every temperature. Anharmonicity, the long free paths of sound waves, any electrons' heat and a film's interfaces are left out.", "known_error": "It usually reads low, and it failed its check on changes. For about 35 chalcogenide glasses and films at room temperature, it gave a median of about 0.75 of the measured value, and 0.6 to 1.15 for eight in ten. Most bulk selenides read about 0.7, as did Ge₂Sb₂Te₅, the best-measured film, while one laboratory's films and two Te-rich glasses mostly read high. It followed the changes among bulk Ge–Ga–Se glasses, but among like tellurides it did worse than assuming none. Other temperatures are unchecked, and many such glasses soften or crystallise below 600 K.", "at_300_k_w_per_m_k": 0.12, "along_x_y_and_z_at_300_k_w_per_m_k": [0.12, 0.124, 0.116], "by_temperature_w_per_m_k": {"100 K": 0.112, "150 K": 0.116, "200 K": 0.118, "250 K": 0.119, "300 K": 0.12, "400 K": 0.12, "500 K": 0.121, "600 K": 0.121}}, "dielectric_response": {"method": "Perturbation theory in r²SCAN+rVV10 by our DFT code, on one shifted k-point, with the ions' part from the harmonic modes at Γ. One soft mode can dominate that part in a cell.", "known_error": "These weren't checked against measurements, and defect levels in a quenched cell's gap can inflate them. In 99 chalcogenide cells the electronic constant was a median 6% above that of a method in VASP, and the static one 9%. In this cell, the program warned that the k-points may be too few for this response.", "electronic_dielectric_constant": 12.1, "static_dielectric_constant": 19.0, "mean_born_charges_e": {"Ge": 2.14, "Se": -1.7, "Te": -0.68}}, "run_times": ["r²SCAN+rVV10 relaxation, perturbation theory with a field and Allen–Feldman sums in our DFT code (100 atoms): 2,677 s on 16 vCPUs (AMD EPYC)."]}